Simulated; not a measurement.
{"formula": "KEuP3O9", "space_group": "P-6c2", "property": "refractive index and optical absorption", "method": {"name": "r²SCAN by independent particles, moved to HSE06's gap, without excitons, local fields, phonons or spin–orbit coupling", "program": "dft", "known_error": "We have no test on magnets, and in our tests on 54 other crystals with direct gaps over 1.2 eV, it missed the refractive index measured below the gap by 3% on average."}, "notes": ["The onsets share the error of HSE06's gap. In our tests on three rock-salt chalcogenides of divalent europium, HSE06's gap was 1 to 1.5 eV narrower than the measured one, and we have no test on its other compounds.", "The remaining notes are on the crystal's structure and ground state.", "r²SCAN can make the volume of a compound of divalent Eu 5% too small.", "r²SCAN puts europium's filled 4f states too high, so the real gap may be much wider than r²SCAN's.", "r²SCAN can choose the wrong magnetic order, or give one to a crystal that really has none."], "caution": "Some of these results are doubtful; see the notes after them.", "structure": {"cell": {"a": 6.933, "c": 10.7}, "sites": [["K", "2a", 0, 0, 0], ["Eu", "2c", "1/3", "2/3", 0], ["P", "6k", 0.4304, 0.0746, 0.25], ["O", "6k", 0.449, 0.3142, 0.25], ["O", "12l", 0.0401, 0.3649, 0.1306]], "relaxed_in": "r²SCAN", "starting_structure": "a guess, made by putting other elements into another crystal's structure, and relaxing or resizing it with learned potentials"}, "values": {"refractive_index_at_long_wavelengths": 1.53, "electronic_permittivity": 2.34, "refractive_index_at_589_nm": 1.54, "refractive_index_at_589_nm_by_polarisation": {"across c": 1.53, "along c": 1.57}, "birefringence_at_long_wavelengths": 0.029, "birefringence_at_589_nm": 0.032, "abbe_number": null, "onset_of_direct_absorption_at_1_per_μm_eV": 4.24, "onset_above_band_gap_eV": 1.62, "onset_of_direct_absorption_at_10_per_μm_eV": 4.71, "direct_absorption_at_589_nm_per_μm": 0, "efficiency_of_an_ideal_solar_cell_0.5_μm_thick_by_direct_absorption_percent": 1.4}, "ground_state": {"method": "r²SCAN", "program": "dft", "energy_above_hull_meV_per_atom": 38, "magnetic_order": "ferromagnetic", "kind_of_order_is_decided_in_this_method": false}, "notes_on_the_results": {"notes": ["Every transition is moved up by 2.23 eV, which makes the least direct gap 2.62 eV, as in HSE06. That is also its band gap.", "The transition across r²SCAN's least direct gap, at Γ, is forbidden or nearly so: its Kane energy 2|p|²/m is under 0.01 eV. No transition at that point up to 3.0 eV higher has a mean Kane energy of 1 eV.", "Direct absorption that is under 1 per μm, but can still matter in a thick piece, begins at the least direct gap of 2.62 eV.", "Some polarisation reaches 1 per μm at 3.99 eV, and at 4.33 eV all of them do, a spread of 0.33 eV. By axis, it is first reached at 4.33 eV across c and 3.99 eV along c.", "Up to 10 eV, the mean ε₂, smoothed by 0.1 eV, has a peak of 0.62 at 4.8 eV.", "The mean index rises by 0.0137 from 656 to 486 nm, for an Abbe number of 39.9, which doesn't count, since the crystal absorbs at or near those wavelengths.", "Sunlight (AM1.5G) offers 4.8 mA/cm² above the band gap of 2.62 eV, of which a film 500 nm thick on a mirror, with no reflection at its front, absorbs 0.7. With only the radiative loss of a perfect absorber with that gap, a film's efficiency would be 1.4%. That is as uncertain as the absorption near the edge.", "The shift exceeds the gap that it corrects, so the strength of the absorption near the edge is uncertain. Where that absorption is strong, the index is uncertain too, even at long wavelengths. In a magnet one shift for all transitions is crude, and those within an ion's own shell, which colour many such crystals, are missing. r²SCAN misplaces the f levels of Eu, so the transitions from or to them are unreliable.", "The remaining notes are on the crystal's structure and ground state.", "Going by its formulas, the lowest mixture of competing phases holds more trivalent Eu than the crystal does. r²SCAN binds that ion too weakly, and so puts the crystal too low against that mixture.", "The magnetic order is undecided, since the lowest states are too close to rank with confidence.", "The gap depends on the order: in r²SCAN and on the same k-points, another state, with opposed spins and no net moment, has a gap that is 0.07 eV wider."]}, "run_times": {"this_property": ["HSE06 single point with band energies (28 atoms, 18 k-points, bands at 2 k-points, spin-polarised): 48 s on 16 vCPUs (AMD EPYC).", "r²SCAN single point with independent-particle optics (28 atoms, 108 k-points, 218 bands, k·p interpolation between the k-points, spin-polarised): 96 s on 16 vCPUs (AMD EPYC).", "r²SCAN single point with independent-particle optics (28 atoms, 108 k-points, 1 k-point for the optics, 57 empty bands, spin-polarised): 54 s on 16 vCPUs (AMD EPYC).", "Together these used 53 vCPU-minutes."]}}